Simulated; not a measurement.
{"formula": "Y4SbTe2Se", "space_group": "P2/m", "property": "electric field gradients and quadrupole couplings", "method": {"name": "r²SCAN+rVV10", "program": "dft", "known_error": "In our tests on 74 crystals, 83 quadrupole couplings of various elements lay typically 10% from the measured ones, and within 25% four times in five, though small ones can be far off."}, "notes": ["The gradients are for atoms at rest. Vzz is the tensor's principal value of largest size. A coupling is the size of eQVzz/h, for the isotope's tabulated quadrupole moment Q (Stone, IAEA, INDC(NDS)-0833, 2021). A site's number counts its element's sites in the structure's order.", "Spin–orbit coupling is left out, which can move the gradients at and beside Sb and Te. In our tests it moved some heavy elements' by next to nothing, and Bi's in Bi₂Se₃ by over half."], "caution": "Some of these results are doubtful; see the notes after them.", "values": {"sites": {"Y1": {"Vzz_1e21_V_per_m2": -2.77, "asymmetry": 0.21}, "Y2": {"Vzz_1e21_V_per_m2": 3.04, "asymmetry": 0.21}, "Sb": {"Vzz_1e21_V_per_m2": -1.05, "asymmetry": 0.73, "Vzz_axis": "along b", "isotope": "121Sb", "quadrupole_coupling_size_MHz": 13.7, "highest_NQR_line_MHz": 3.79}, "Te1": {"Vzz_1e21_V_per_m2": 3.06, "asymmetry": 0.39}, "Te2": {"Vzz_1e21_V_per_m2": -3.57, "asymmetry": 0.78}, "Se": {"Vzz_1e21_V_per_m2": -1.63, "asymmetry": 0.16}}}, "structure": {"cell": {"a": 7.39, "b": 4.265, "c": 7.484, "beta": 109.34}, "sites": [["Y", "2m", 0.269, 0, 0.7759], ["Y", "2n", 0.2551, 0.5, 0.2312], ["Sb", "1a", 0, 0, 0], ["Te", "1f", 0, 0.5, 0.5], ["Te", "1g", 0.5, 0, 0.5], ["Se", "1e", 0.5, 0.5, 0]], "relaxed_in": "r²SCAN+rVV10", "starting_structure": "a calculated one from the Alexandria database"}, "ground_state": {"method": "r²SCAN+rVV10", "program": "dft", "energy_above_hull_meV_per_atom": 33, "magnetic_order": "none"}, "notes_on_the_results": {"notes": ["At Sb, a coarser mesh of k-points changes the gradient by 6%.", "By Löwdin's projections, Sb's p orbital along the axis of Vzz holds 1.33 electrons, and the two across it 1.33 each on average. These counts move charge from anions to cations, so they compare only between sites with like neighbours, and to about 0.03 electron. In our tests an imbalance of under 0.2 electron followed the gradient poorly.", "At Y1, Y2, Te1, Te2 and Se, a coarser mesh of k-points may change the gradient by up to a quarter, or by 0.04 × 10²¹ V/m² where it is small."]}, "run_times": {"this_property": ["r²SCAN+rVV10 single point with electric field gradients, 2 runs (8 atoms): 28 s (864 k-points) and 38 s (1,760 k-points) on 16 vCPUs (AMD EPYC).", "r²SCAN+rVV10 single point (8 atoms, 384 k-points): 16 s on 16 vCPUs (AMD EPYC).", "Together these used 22 vCPU-minutes."]}}